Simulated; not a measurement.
{"formula": "C12H14AgF6N6Sb", "space_group": "C2/c", "property": "electric field gradients and quadrupole couplings", "method": {"name": "r²SCAN+rVV10", "program": "dft", "known_error": "In our tests on 74 crystals, 83 quadrupole couplings of various elements lay typically 10% from the measured ones, and within 25% four times in five, though small ones can be far off."}, "notes": ["The gradients are for atoms at rest. Vzz is the tensor's principal value of largest size. A coupling is the size of eQVzz/h, for the isotope's tabulated quadrupole moment Q (Stone, IAEA, INDC(NDS)-0833, 2021). A site's number counts its element's sites in the structure's order.", "Spin–orbit coupling is left out, which can move the gradients at and beside Sb. In our tests it moved some heavy elements' by next to nothing, and Bi's in Bi₂Se₃ by over half.", "Our tests had no ²H, and no ¹⁴N in a molecule. Where water or a CH₃, NH₃ or NH₄ group turns, a measured coupling is an average, and can be far smaller.", "The remaining notes are on the crystal's structure and ground state.", "r²SCAN+rVV10 puts Cu's and Ag's filled d levels too high, so such a compound's gap is typically 0.6 to 1.1 eV too narrow, and can close."], "structure": {"cell": {"a": 15.161, "b": 6.679, "c": 15.936, "beta": 107.02}, "sites": [["Ag", "4c", 0.25, 0.25, 0], ["Sb", "4e", 0, 0.5571, 0.25], ["C", "8f", 0.0418, 0.042, 0.4331], ["C", "8f", 0.0558, 0.1133, 0.0736], ["C", "8f", 0.1505, 0.18, 0.5674], ["C", "8f", 0.1653, 0.3552, 0.5235], ["C", "8f", 0.231, 0.0317, 0.3483], ["C", "8f", 0.2497, 0.2006, 0.3061], ["N", "8f", 0.0971, 0.0251, 0.5246], ["N", "8f", 0.1921, 0.1582, 0.6536], ["N", "8f", 0.2242, 0.4946, 0.5662], ["H", "8f", 0.0376, 0.1072, 0.9042], ["H", "8f", 0.0541, 0.2628, 0.0452], ["H", "8f", 0.0743, 0.1387, 0.3961], ["H", "8f", 0.0971, 0.1173, 0.1419], ["H", "8f", 0.1299, 0.3854, 0.4553], ["H", "8f", 0.1822, 0.0812, 0.815], ["H", "8f", 0.2165, 0.2201, 0.2365], ["F", "4e", 0, 0.2739, 0.25], ["F", "4e", 0, 0.8401, 0.25], ["F", "8f", 0.0349, 0.4483, 0.645], ["F", "8f", 0.1254, 0.4381, 0.82]], "relaxed_in": "r²SCAN+rVV10", "starting_structure": "a measured one from the Crystallography Open Database"}, "values": {"sites": {"Ag": {"Vzz_1e21_V_per_m2": -25.1, "asymmetry": 0.18}, "Sb": {"Vzz_1e21_V_per_m2": 2.25, "asymmetry": 0.53, "Vzz_axis": "along a", "isotope": "121Sb", "quadrupole_coupling_size_MHz": 29.5, "highest_NQR_line_MHz": 8.43}, "C1": {"Vzz_1e21_V_per_m2": 2.91, "asymmetry": 0.41}, "C2": {"Vzz_1e21_V_per_m2": 3.09, "asymmetry": 0.47}, "C3": {"Vzz_1e21_V_per_m2": 2.13, "asymmetry": 0.72}, "C4": {"Vzz_1e21_V_per_m2": -1.89, "asymmetry": 0.71}, "C5": {"Vzz_1e21_V_per_m2": -2.36, "asymmetry": 0.48}, "C6": {"Vzz_1e21_V_per_m2": 3.4, "asymmetry": 0.54}, "N1": {"Vzz_1e21_V_per_m2": -9.38, "asymmetry": 0.1, "isotope": "14N", "quadrupole_coupling_size_MHz": 4.64, "highest_NQR_line_MHz": 3.6}, "N2": {"Vzz_1e21_V_per_m2": -9.41, "asymmetry": 0.15, "isotope": "14N", "quadrupole_coupling_size_MHz": 4.65, "highest_NQR_line_MHz": 3.67}, "N3": {"Vzz_1e21_V_per_m2": -6.35, "asymmetry": 0.43, "isotope": "14N", "quadrupole_coupling_size_MHz": 3.14, "highest_NQR_line_MHz": 2.69}, "H1": {"Vzz_1e21_V_per_m2": 2.67, "asymmetry": 0.05, "isotope": "2H", "quadrupole_coupling_size_MHz": 0.185, "highest_NQR_line_MHz": 0.141}, "H2": {"Vzz_1e21_V_per_m2": 2.67, "asymmetry": 0.06, "isotope": "2H", "quadrupole_coupling_size_MHz": 0.185, "highest_NQR_line_MHz": 0.141}, "H3": {"Vzz_1e21_V_per_m2": 2.77, "asymmetry": 0.05, "isotope": "2H", "quadrupole_coupling_size_MHz": 0.191, "highest_NQR_line_MHz": 0.146}, "H4": {"Vzz_1e21_V_per_m2": 2.79, "asymmetry": 0.03, "isotope": "2H", "quadrupole_coupling_size_MHz": 0.193, "highest_NQR_line_MHz": 0.146}, "H5": {"Vzz_1e21_V_per_m2": 2.81, "asymmetry": 0.12, "isotope": "2H", "quadrupole_coupling_size_MHz": 0.194, "highest_NQR_line_MHz": 0.151}, "H6": {"Vzz_1e21_V_per_m2": 2.82, "asymmetry": 0.09, "isotope": "2H", "quadrupole_coupling_size_MHz": 0.195, "highest_NQR_line_MHz": 0.15}, "H7": {"Vzz_1e21_V_per_m2": 2.83, "asymmetry": 0.07, "isotope": "2H", "quadrupole_coupling_size_MHz": 0.196, "highest_NQR_line_MHz": 0.15}, "F1": {"Vzz_1e21_V_per_m2": 15.0, "asymmetry": 0.04}, "F2": {"Vzz_1e21_V_per_m2": 15.1, "asymmetry": 0.02}, "F3": {"Vzz_1e21_V_per_m2": 15.0, "asymmetry": 0.02}, "F4": {"Vzz_1e21_V_per_m2": 14.8, "asymmetry": 0.02}}}, "ground_state": {"method": "r²SCAN+rVV10", "program": "dft", "energy_above_hull_meV_per_atom": 241, "magnetic_order": "none"}, "notes_on_the_results": {"notes": ["By Löwdin's projections, Sb's p orbital along the axis of Vzz holds 0.49 electrons, and the two across it 0.49 each on average. These counts move charge from anions to cations, so they compare only between sites with like neighbours, and to about 0.03 electron. In our tests an imbalance of under 0.2 electron followed the gradient poorly.", "The remaining notes are on the crystal's structure and ground state.", "Its volume ends 5% smaller than in the measured structure from which it began. The calculation leaves out thermal and zero-point expansion."]}, "run_times": {"this_property": ["r²SCAN+rVV10 single point with electric field gradients (80 atoms, 48 k-points): 32 s on 16 vCPUs (AMD EPYC).", "r²SCAN+rVV10 single point (80 atoms, 48 k-points): 68 s on 16 vCPUs (Intel Xeon).", "Together these used 27 vCPU-minutes."]}}